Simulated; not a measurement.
{"formula": "Fe2Pd9Zn", "space_group": "P4/mmm", "property": "Bader charges", "method": {"name": "r²SCAN, with Bader's analysis of the density", "program": "our DFT code", "known_error": "In our tests on over 100 crystals, our DFT code's and VASP's mean charges of an element differed by 0.01 e in the median, and by about 0.3 e at most, in perchlorates, where our DFT code's match a calculation with all the electrons."}, "notes": ["Sites are numbered by element in the order of the structure's list, and are given only where an element's atoms differ by 0.05 e or more.", "A Bader charge is not an oxidation state: in a salt it's usually smaller, and in an alloy it also counts how the atoms share the space.", "Our own script averages the atoms' charges, and gives any maximum of the density on a bond between two like atoms of a non-metal or metalloid to those atoms.", "Electrons between the atoms, as in an electride, count as an atom's unless the density has a maximum there.", "The remaining notes are on the crystal's structure and ground state.", "r²SCAN puts the magnetic metals Cr, Fe and Co too low in energy beside many of their compounds, so one that has been made can seem unstable, most of all where that element is among its competing phases.", "r²SCAN can give a metal moments that are too large, or that the real one lacks, and can choose the wrong order."], "structure": {"cell": {"a": 3.865, "c": 11.587}, "sites": [["Fe", "2g", 0, 0, 0.3302], ["Pd", "1c", 0.5, 0.5, 0], ["Pd", "2e", 0, 0.5, 0.5], ["Pd", "2h", 0.5, 0.5, 0.335], ["Pd", "4i", 0, 0.5, 0.1695], ["Zn", "1a", 0, 0, 0]], "relaxed_in": "r²SCAN", "starting_structure": "a calculated one from the Alexandria database"}, "values": {"mean_charges_e": {"Fe": 0.85, "Pd": -0.25, "Zn": 0.55}, "charges_of_unlike_sites_e": {"Pd1": -0.21, "Pd2": -0.27, "Pd3": -0.27, "Pd4": -0.24}, "mean_basin_volumes_Å3": {"Fe": 10.7, "Pd": 15.6, "Zn": 11.3}}, "ground_state": {"method": "r²SCAN", "program": "our DFT code", "energy_above_hull_meV_per_atom": 23, "magnetic_order": "ferromagnetic"}, "run_times": {"this_property": ["Our DFT code, r²SCAN single point with Bader charges (12 atoms, 648 k-points, spin-polarised): 73 s on 16 vCPUs (Intel Xeon)."]}}